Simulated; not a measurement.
{"formula": "NH4AsO2", "space_group": "P2_1/c", "property": "infrared spectrum", "method": {"name": "r²SCAN+rVV10, from the harmonic vibrations at Γ and the Born charges, with the response to a field in r²SCAN", "program": "dft", "known_error": "In our tests of r²SCAN on 200 measured infrared and Raman lines of 41 crystals, half of the frequencies were within 1.6% and nine in ten within 7%, soft ones worst, but no intensity was compared with a measurement."}, "notes": ["By symmetry, the optical modes are 24Ag + 24Bg, seen in Raman spectra alone; and 23Au + 22Bu, seen in infrared spectra alone.", "Only a few kinds of bond are examined in naming a mode's motion, so it may also stretch others.", "The lines are at their harmonic, transverse frequencies. Stability away from Γ wasn't calculated. Intensities are areas, averaged over directions and for a mole of the formula as it's written. A relative one has the largest as 100, and is null where symmetry forbids the line. Brackets give the direction of the field that is absorbed. Only the main shares of the kinetic energy are given.", "Harmonic stretches of bonds to H lie several per cent above the real ones.", "The remaining notes are on the crystal's structure and ground state.", "The gap in r²SCAN+rVV10 is typically 20 to 30% too narrow, by our tests."], "caution": "Some of these results are doubtful; see the notes after them.", "structure": {"cell": {"a": 5.129, "b": 4.746, "c": 12.138, "beta": 87.51}, "sites": [["N", "4e", 0.2475, 0.2456, 0.4955], ["H", "4e", 0.0922, 0.251, 0.9433], ["H", "4e", 0.2395, 0.063, 0.5438], ["H", "4e", 0.2382, 0.0772, 0.0471], ["H", "4e", 0.422, 0.2502, 0.9493], ["As", "4e", 0.2835, 0.7236, 0.2491], ["O", "4e", 0.2346, 0.7428, 0.6099], ["O", "4e", 0.3823, 0.144, 0.7497]], "relaxed_in": "r²SCAN+rVV10", "starting_structure": "a measured one from the Crystallography Open Database"}, "values": {"infrared_active_lines": 45, "strongest_line_cm-1": 2859, "its_intensity_km_per_mol": 2433, "total_intensity_km_per_mol": 9778, "highest_polar_longitudinal_frequency_cm-1": 3230, "lines": [{"frequency_cm-1": 40, "symmetry": "Bg", "relative_intensity": null, "raman_active": true, "kinetic_energy": "As 75%, O 24%"}, {"frequency_cm-1": 46, "symmetry": "Ag", "relative_intensity": null, "raman_active": true, "kinetic_energy": "As 76%, O 23%"}, {"frequency_cm-1": 65, "symmetry": "Au (∥ b)", "relative_intensity": 0, "raman_active": false, "kinetic_energy": "As 38%, O 29%, N 25%"}, {"frequency_cm-1": 84, "symmetry": "Bu (⊥ b)", "relative_intensity": 0, "raman_active": false, "kinetic_energy": "O 47%, N 29%"}, {"frequency_cm-1": 95, "symmetry": "Au (∥ b)", "relative_intensity": 0, "raman_active": false, "kinetic_energy": "O 47%, N 30%"}, {"frequency_cm-1": 104, "symmetry": "Bg", "relative_intensity": null, "raman_active": true, "kinetic_energy": "O 53%, As 44%"}, {"frequency_cm-1": 122, "symmetry": "Ag", "relative_intensity": null, "raman_active": true, "kinetic_energy": "O 49%, As 40%"}, {"frequency_cm-1": 124, "symmetry": "Bu (⊥ b)", "relative_intensity": 0, "raman_active": false, "kinetic_energy": "N 56%, O 22%, H 16%", "motion": "shifts NH₄ groups"}, {"frequency_cm-1": 131, "symmetry": "Au (∥ b)", "relative_intensity": 0, "raman_active": false, "kinetic_energy": "N 43%, As 30%"}, {"frequency_cm-1": 135, "symmetry": "Bg", "relative_intensity": null, "raman_active": true, "kinetic_energy": "O 56%, As 30%"}, {"frequency_cm-1": 141, "symmetry": "Ag", "relative_intensity": null, "raman_active": true, "kinetic_energy": "O 62%, As 20%"}, {"frequency_cm-1": 165, "symmetry": "Ag", "relative_intensity": null, "raman_active": true, "kinetic_energy": "As 48%, O 34%"}, {"frequency_cm-1": 179, "symmetry": "Bu (⊥ b)", "relative_intensity": 6, "raman_active": false, "kinetic_energy": "O 47%, N 37%"}, {"frequency_cm-1": 180, "symmetry": "Bg", "relative_intensity": null, "raman_active": true, "kinetic_energy": "N 39%, O 34%, As 17%"}, {"frequency_cm-1": 185, "symmetry": "Au (∥ b)", "relative_intensity": 0, "raman_active": false, "kinetic_energy": "As 53%, O 30%"}, {"frequency_cm-1": 217, "symmetry": "Au (∥ b)", "relative_intensity": 3, "raman_active": false, "kinetic_energy": "O 53%, N 34%"}, {"frequency_cm-1": 218, "symmetry": "Bg", "relative_intensity": null, "raman_active": true, "kinetic_energy": "N 78%, H 20%", "motion": "shifts NH₄ groups"}, {"frequency_cm-1": 220, "symmetry": "Ag", "relative_intensity": null, "raman_active": true, "kinetic_energy": "N 60%, H 19%", "motion": "shifts NH₄ groups"}, {"frequency_cm-1": 222, "symmetry": "Ag", "relative_intensity": null, "raman_active": true, "kinetic_energy": "N 71%, H 18%", "motion": "shifts NH₄ groups"}, {"frequency_cm-1": 224, "symmetry": "Bg", "relative_intensity": null, "raman_active": true, "kinetic_energy": "N 60%, H 17%", "motion": "shifts NH₄ groups"}, {"frequency_cm-1": 241, "symmetry": "Ag", "relative_intensity": null, "raman_active": true, "kinetic_energy": "N 52%, O 29%", "motion": "shifts NH₄ groups"}, {"frequency_cm-1": 242, "symmetry": "Bu (⊥ b)", "relative_intensity": 0, "raman_active": false, "kinetic_energy": "As 71%"}, {"frequency_cm-1": 257, "symmetry": "Bg", "relative_intensity": null, "raman_active": true, "kinetic_energy": "As 56%, N 29%"}, {"frequency_cm-1": 274, "symmetry": "Bu (⊥ b)", "relative_intensity": 5, "raman_active": false, "kinetic_energy": "N 64%", "motion": "shifts NH₄ groups"}, {"frequency_cm-1": 299, "symmetry": "Au (∥ b)", "relative_intensity": 0, "raman_active": false, "kinetic_energy": "N 67%", "motion": "shifts NH₄ groups"}, {"frequency_cm-1": 323, "symmetry": "Ag", "relative_intensity": null, "raman_active": true, "kinetic_energy": "O 70%, As 20%"}, {"frequency_cm-1": 330, "symmetry": "Au (∥ b)", "relative_intensity": 0, "raman_active": false, "kinetic_energy": "O 70%, As 24%"}, {"frequency_cm-1": 331, "symmetry": "Bg", "relative_intensity": null, "raman_active": true, "kinetic_energy": "O 66%, N 17%"}, {"frequency_cm-1": 341, "symmetry": "Bu (⊥ b)", "relative_intensity": 1, "raman_active": false, "kinetic_energy": "O 73%"}, {"frequency_cm-1": 355, "symmetry": "Ag", "relative_intensity": null, "raman_active": true, "kinetic_energy": "O 77%"}, {"frequency_cm-1": 364, "symmetry": "Au (∥ b)", "relative_intensity": 12, "raman_active": false, "kinetic_energy": "O 82%"}, {"frequency_cm-1": 388, "symmetry": "Bg", "relative_intensity": null, "raman_active": true, "kinetic_energy": "O 79%"}, {"frequency_cm-1": 390, "symmetry": "Bu (⊥ b)", "relative_intensity": 4, "raman_active": false, "kinetic_energy": "O 77%, As 19%"}, {"frequency_cm-1": 430, "symmetry": "Ag", "relative_intensity": null, "raman_active": true, "kinetic_energy": "O 61%, As 36%"}, {"frequency_cm-1": 432, "symmetry": "Au (∥ b)", "relative_intensity": 5, "raman_active": false, "kinetic_energy": "O 61%, As 38%"}, {"frequency_cm-1": 509, "symmetry": "Bg", "relative_intensity": null, "raman_active": true, "kinetic_energy": "H 76%, O 19%", "motion": "turns NH₄ groups"}, {"frequency_cm-1": 512, "symmetry": "Ag", "relative_intensity": null, "raman_active": true, "kinetic_energy": "H 91%", "motion": "turns NH₄ groups"}, {"frequency_cm-1": 515, "symmetry": "Bu (⊥ b)", "relative_intensity": 7, "raman_active": false, "kinetic_energy": "O 83%, As 17%"}, {"frequency_cm-1": 516, "symmetry": "Bg", "relative_intensity": null, "raman_active": true, "kinetic_energy": "O 67%, H 17%"}, {"frequency_cm-1": 552, "symmetry": "Bg", "relative_intensity": null, "raman_active": true, "kinetic_energy": "H 98%", "motion": "turns NH₄ groups"}, {"frequency_cm-1": 552, "symmetry": "Ag", "relative_intensity": null, "raman_active": true, "kinetic_energy": "H 97%", "motion": "turns NH₄ groups"}, {"frequency_cm-1": 562, "symmetry": "Bu (⊥ b)", "relative_intensity": 2, "raman_active": false, "kinetic_energy": "H 96%", "motion": "turns NH₄ groups"}, {"frequency_cm-1": 563, "symmetry": "Au (∥ b)", "relative_intensity": 2, "raman_active": false, "kinetic_energy": "H 88%", "motion": "turns NH₄ groups"}, {"frequency_cm-1": 571, "symmetry": "Ag", "relative_intensity": null, "raman_active": true, "kinetic_energy": "O 67%, H 27%", "motion": "stretches As–O"}, {"frequency_cm-1": 575, "symmetry": "Au (∥ b)", "relative_intensity": 23, "raman_active": false, "kinetic_energy": "O 82%", "motion": "stretches As–O"}, {"frequency_cm-1": 581, "symmetry": "Bg", "relative_intensity": null, "raman_active": true, "kinetic_energy": "H 97%", "motion": "turns NH₄ groups"}, {"frequency_cm-1": 584, "symmetry": "Ag", "relative_intensity": null, "raman_active": true, "kinetic_energy": "H 71%, O 28%", "motion": "turns NH₄ groups"}, {"frequency_cm-1": 587, "symmetry": "Bu (⊥ b)", "relative_intensity": 0, "raman_active": false, "kinetic_energy": "H 99%", "motion": "turns NH₄ groups"}, {"frequency_cm-1": 588, "symmetry": "Au (∥ b)", "relative_intensity": 0, "raman_active": false, "kinetic_energy": "H 98%", "motion": "turns NH₄ groups"}, {"frequency_cm-1": 626, "symmetry": "Bu (⊥ b)", "relative_intensity": 27, "raman_active": false, "kinetic_energy": "O 82%", "motion": "stretches As–O"}, {"frequency_cm-1": 677, "symmetry": "Bg", "relative_intensity": null, "raman_active": true, "kinetic_energy": "O 88%", "motion": "stretches As–O"}, {"frequency_cm-1": 682, "symmetry": "Au (∥ b)", "relative_intensity": 0, "raman_active": false, "kinetic_energy": "H 100%", "motion": "turns NH₄ groups"}, {"frequency_cm-1": 683, "symmetry": "Bu (⊥ b)", "relative_intensity": 0, "raman_active": false, "kinetic_energy": "H 100%", "motion": "turns NH₄ groups"}, {"frequency_cm-1": 761, "symmetry": "Ag", "relative_intensity": null, "raman_active": true, "kinetic_energy": "O 85%", "motion": "stretches As–O"}, {"frequency_cm-1": 767, "symmetry": "Au (∥ b)", "relative_intensity": 0, "raman_active": false, "kinetic_energy": "O 84%", "motion": "stretches As–O"}, {"frequency_cm-1": 772, "symmetry": "Bu (⊥ b)", "relative_intensity": 8, "raman_active": false, "kinetic_energy": "O 89%", "motion": "stretches As–O"}, {"frequency_cm-1": 808, "symmetry": "Bg", "relative_intensity": null, "raman_active": true, "kinetic_energy": "O 86%", "motion": "stretches As–O"}, {"frequency_cm-1": 1440, "symmetry": "Ag", "relative_intensity": null, "raman_active": true, "kinetic_energy": "H 90%", "motion": "bends NH₄ groups"}, {"frequency_cm-1": 1442, "symmetry": "Bg", "relative_intensity": null, "raman_active": true, "kinetic_energy": "H 90%", "motion": "bends NH₄ groups"}, {"frequency_cm-1": 1492, "symmetry": "Au (∥ b)", "relative_intensity": 4, "raman_active": false, "kinetic_energy": "H 88%", "motion": "bends NH₄ groups"}, {"frequency_cm-1": 1492, "symmetry": "Bu (⊥ b)", "relative_intensity": 0, "raman_active": false, "kinetic_energy": "H 88%", "motion": "bends NH₄ groups"}, {"frequency_cm-1": 1507, "symmetry": "Ag", "relative_intensity": null, "raman_active": true, "kinetic_energy": "H 90%", "motion": "bends NH₄ groups"}, {"frequency_cm-1": 1507, "symmetry": "Bg", "relative_intensity": null, "raman_active": true, "kinetic_energy": "H 90%", "motion": "bends NH₄ groups"}, {"frequency_cm-1": 1508, "symmetry": "Au (∥ b)", "relative_intensity": 0, "raman_active": false, "kinetic_energy": "H 89%", "motion": "bends NH₄ groups"}, {"frequency_cm-1": 1511, "symmetry": "Bu (⊥ b)", "relative_intensity": 4, "raman_active": false, "kinetic_energy": "H 89%", "motion": "bends NH₄ groups"}, {"frequency_cm-1": 1520, "symmetry": "Bu (⊥ b)", "relative_intensity": 6, "raman_active": false, "kinetic_energy": "H 88%", "motion": "bends NH₄ groups"}, {"frequency_cm-1": 1523, "symmetry": "Au (∥ b)", "relative_intensity": 0, "raman_active": false, "kinetic_energy": "H 88%", "motion": "bends NH₄ groups"}, {"frequency_cm-1": 1549, "symmetry": "Ag", "relative_intensity": null, "raman_active": true, "kinetic_energy": "H 90%", "motion": "bends NH₄ groups"}, {"frequency_cm-1": 1549, "symmetry": "Bg", "relative_intensity": null, "raman_active": true, "kinetic_energy": "H 90%", "motion": "bends NH₄ groups"}, {"frequency_cm-1": 1711, "symmetry": "Au (∥ b)", "relative_intensity": 0, "raman_active": false, "kinetic_energy": "H 100%", "motion": "bends NH₄ groups"}, {"frequency_cm-1": 1714, "symmetry": "Bu (⊥ b)", "relative_intensity": 0, "raman_active": false, "kinetic_energy": "H 100%", "motion": "bends NH₄ groups"}, {"frequency_cm-1": 1716, "symmetry": "Au (∥ b)", "relative_intensity": 0, "raman_active": false, "kinetic_energy": "H 100%", "motion": "bends NH₄ groups"}, {"frequency_cm-1": 1716, "symmetry": "Bu (⊥ b)", "relative_intensity": 0, "raman_active": false, "kinetic_energy": "H 100%", "motion": "bends NH₄ groups"}, {"frequency_cm-1": 1762, "symmetry": "Bg", "relative_intensity": null, "raman_active": true, "kinetic_energy": "H 100%", "motion": "bends NH₄ groups"}, {"frequency_cm-1": 1763, "symmetry": "Ag", "relative_intensity": null, "raman_active": true, "kinetic_energy": "H 99%", "motion": "bends NH₄ groups"}, {"frequency_cm-1": 1830, "symmetry": "Ag", "relative_intensity": null, "raman_active": true, "kinetic_energy": "H 100%", "motion": "bends NH₄ groups"}, {"frequency_cm-1": 1831, "symmetry": "Bg", "relative_intensity": null, "raman_active": true, "kinetic_energy": "H 100%", "motion": "bends NH₄ groups"}, {"frequency_cm-1": 2857, "symmetry": "Ag", "relative_intensity": null, "raman_active": true, "kinetic_energy": "H 90%", "motion": "stretches N–H antisymmetrically"}, {"frequency_cm-1": 2857, "symmetry": "Bg", "relative_intensity": null, "raman_active": true, "kinetic_energy": "H 90%", "motion": "stretches N–H antisymmetrically"}, {"frequency_cm-1": 2858, "symmetry": "Bu (⊥ b)", "relative_intensity": 2, "raman_active": false, "kinetic_energy": "H 90%", "motion": "stretches N–H antisymmetrically"}, {"frequency_cm-1": 2859, "symmetry": "Au (∥ b)", "relative_intensity": 100, "raman_active": false, "kinetic_energy": "H 90%", "motion": "stretches N–H antisymmetrically"}, {"frequency_cm-1": 2939, "symmetry": "Ag", "relative_intensity": null, "raman_active": true, "kinetic_energy": "H 92%", "motion": "stretches N–H"}, {"frequency_cm-1": 2942, "symmetry": "Bg", "relative_intensity": null, "raman_active": true, "kinetic_energy": "H 92%", "motion": "stretches N–H"}, {"frequency_cm-1": 2959, "symmetry": "Bu (⊥ b)", "relative_intensity": 37, "raman_active": false, "kinetic_energy": "H 97%", "motion": "stretches N–H"}, {"frequency_cm-1": 2984, "symmetry": "Au (∥ b)", "relative_intensity": 0, "raman_active": false, "kinetic_energy": "H 99%", "motion": "stretches N–H symmetrically"}, {"frequency_cm-1": 3089, "symmetry": "Ag", "relative_intensity": null, "raman_active": true, "kinetic_energy": "H 92%", "motion": "stretches N–H antisymmetrically"}, {"frequency_cm-1": 3090, "symmetry": "Bg", "relative_intensity": null, "raman_active": true, "kinetic_energy": "H 92%", "motion": "stretches N–H antisymmetrically"}, {"frequency_cm-1": 3094, "symmetry": "Bu (⊥ b)", "relative_intensity": 82, "raman_active": false, "kinetic_energy": "H 91%", "motion": "stretches N–H antisymmetrically"}, {"frequency_cm-1": 3101, "symmetry": "Au (∥ b)", "relative_intensity": 0, "raman_active": false, "kinetic_energy": "H 91%", "motion": "stretches N–H antisymmetrically"}, {"frequency_cm-1": 3147, "symmetry": "Ag", "relative_intensity": null, "raman_active": true, "kinetic_energy": "H 96%", "motion": "stretches N–H"}, {"frequency_cm-1": 3150, "symmetry": "Bg", "relative_intensity": null, "raman_active": true, "kinetic_energy": "H 96%", "motion": "stretches N–H"}, {"frequency_cm-1": 3166, "symmetry": "Bu (⊥ b)", "relative_intensity": 59, "raman_active": false, "kinetic_energy": "H 93%", "motion": "stretches N–H"}, {"frequency_cm-1": 3224, "symmetry": "Au (∥ b)", "relative_intensity": 0, "raman_active": false, "kinetic_energy": "H 92%", "motion": "stretches N–H antisymmetrically"}]}, "ground_state": {"method": "r²SCAN+rVV10", "program": "dft", "energy_above_hull_meV_per_atom": 0, "magnetic_order": "none"}, "notes_on_the_results": {"notes": ["The second strongest line, at 3094 cm⁻¹, is 82% as strong as the strongest, so a small error could make them change places.", "The Born charges, as means over directions and each element's atoms, are −1.03 for N, 0.60 for H, 2.53 for As and −1.94 for O. A line's dipole needn't follow from the mean Born charges, since their principal values run from 0.20 to 1.51 for H, from 1.67 to 3.10 for As and from −3.87 to −0.73 for O.", "The remaining notes are on the crystal's structure and ground state.", "Its volume ends 6% smaller than in the measured structure from which it began. The calculation leaves out thermal and zero-point expansion."]}, "run_times": {"this_property": ["r²SCAN+rVV10 finite-difference Γ-point phonons with their ground state (32 atoms, 32 k-points): 2.0 min on 16 vCPUs (AMD EPYC).", "r²SCAN DFPT permittivity and Born charges with their ground state (32 atoms, 32 k-points, further k-points of its own for the field's response): 19 s on 16 vCPUs (Intel Xeon).", "Together these used 37 vCPU-minutes."]}}